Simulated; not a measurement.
{"formula": "Li2ZnGeS4", "space_group": "Pna2_1", "property": "band gap under pressure", "method": {"name": "r²SCAN, from cells of slightly less and more volume with the shape and atoms relaxed, at 0 K", "program": "dft", "known_error": "In our tests of r²SCAN on nine mostly stiff crystals without moments, the gap's dE/d ln V was on average 1.0 eV from the measured one and its dE/dP 7 meV per GPa, though a soft crystal's error per GPa can be many times that."}, "notes": ["The remaining notes are on the crystal's structure and ground state.", "The gap in r²SCAN is typically 20 to 30% too narrow, by our tests."], "caution": "Some of these results are doubtful; see the notes after them.", "values": {"gap_slope_with_pressure_meV_per_GPa": null, "gap_slope_with_log_volume_eV": null, "least_direct_gap_slope_with_log_volume_eV": 0.64, "hydrostatic_bulk_modulus_GPa": 45.4}, "structure": {"cell": {"a": 13.083, "b": 7.849, "c": 6.243}, "sites": [["Li", "4a", 0.0783, 0.2416, 0], ["Li", "4a", 0.1621, 0.9933, 0.4946], ["Zn", "4a", 0.1621, 0.4862, 0.4945], ["Ge", "4a", 0.0889, 0.7363, 0.9942], ["S", "4a", 0.0718, 0.2461, 0.6077], ["S", "4a", 0.0945, 0.7346, 0.6381], ["S", "4a", 0.1644, 0.5041, 0.1191], ["S", "4a", 0.1666, 0.9719, 0.108]], "relaxed_in": "r²SCAN", "starting_structure": "a measured one from the Crystallography Open Database"}, "ground_state": {"method": "r²SCAN", "program": "dft", "energy_above_hull_meV_per_atom": 0, "band_gap_eV": 3.18, "magnetic_order": "none"}, "notes_on_the_results": {"notes": ["With 2% less and more volume (steps of 0.02 in ln V), and the shape and atoms relaxed, the pressure changes by +0.95 and −0.87 GPa, which is a bulk modulus of 45.4 GPa. Each 1% of volume changes a by 0.28%, b by 0.41% and c by 0.31%.", "The r²SCAN gap changes by −13 meV when squeezed and by +3 meV when stretched. Those make no single slope, as the bottom of the conduction bands moves to another k-point when stretched. The squeezed side alone gives a dE/d ln V of 0.65 eV and the stretched side 0.17, and neither counts as a result.", "The least direct gap changes by −13 meV when squeezed and by +12 meV when stretched, so its dE/d ln V is 0.64 eV and its dE/dP is −14.1 meV per GPa.", "A slope of under 1 eV in the volume is within the method's error, so even its sign is unsure."]}, "run_times": {"this_property": ["r²SCAN relaxation in a fixed cell, 6 runs (32 atoms, 72 k-points): from 31 s (1 step) to 2.2 min (5 steps) on 16 vCPUs (Intel Xeon), summing to 7.6 min.", "r²SCAN single point with band energies, 3 runs (32 atoms, 18 k-points): from 34 s (bands at 33 k-points) to 47 s (bands at 34 k-points) on 16 vCPUs (Intel Xeon), summing to 2.0 min.", "Together these used 2.6 vCPU-hours."]}}